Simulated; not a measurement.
{"formula": "BaCu9Ge4", "space_group": "I4/mcm", "property": "orbital make-up of the electronic states", "method": {"name": "r²SCAN, with Löwdin's projections of the states", "program": "our DFT code", "known_error": "In our tests on 61 crystals, our DFT code and VASP agreed within 0.05 eV on a centre and 1 point on a share nine times in ten, but another choice of orbitals often changes a share by 10 to 60% of itself, and typically moves a centre by 0.1 eV, or by 0.3 for an early metal's d and 0.7 for a metal's p."}, "notes": ["Our DFT code projects the states on free atoms' orbitals, made orthogonal by Löwdin's method, and our own script averages over energy, so counts and shares are approximate.", "A shell's centre is the mean energy of the middle 80% of its filled states, over all its element's atoms, and its marks are the means around their 10% and 90% points. Its count includes its share of the bonds, so a formally empty shell has one too.", "Energies are from the Fermi level, and states are counted down to −12 eV, or −17 for Ba 5p, Ge 4s and Ge 4p. A shell may have gaps between its marks, so its centre is a mean and needn't be a level. Weight in a distant band can pull a mark far out, and the centre too.", "Densities of states are of both spins, and are converged to about 5%, except beside narrow peaks and in dips. Those at the Fermi level are averaged over about 0.1 eV, so beside a steep edge they take in its tail.", "The rest of the states lies in shells that aren't named, such as most elements' outer s, or in no orbital, as between the atoms. Most metals' empty p shells aren't projected on, so their neighbours' counts and shares take in part of that weight.", "The empty d shell of Ba is projected on for the shares, and not for the counts.", "The d shell of Ba is wide enough to take in part of the neighbours' states, so its weight at the Fermi level can be too high.", "These states are calculated without spin–orbit coupling, which would split Ba 5p."], "structure": {"cell": {"a": 8.29, "c": 11.956}, "sites": [["Ba", "4a", 0, 0, 0.25], ["Cu", "4d", 0, 0.5, 0], ["Cu", "16k", 0.0616, 0.2049, 0], ["Cu", "16l", 0.1162, 0.6162, 0.3223], ["Ge", "16l", 0.1785, 0.6785, 0.1198]], "relaxed_in": "r²SCAN", "starting_structure": "a measured one from the Crystallography Open Database"}, "values": {"filled_shells": {"Ba 5p": {"electrons_per_atom": 6.0, "centre_eV": -13.28, "lower_mark_eV": -13.5, "upper_mark_eV": -11.2}, "Cu 3d": {"electrons_per_atom": 9.7, "centre_eV": -3.39, "lower_mark_eV": -4.7, "upper_mark_eV": -2.2}, "Ge 4s": {"electrons_per_atom": 1.6, "centre_eV": -9.07, "lower_mark_eV": -11.6, "upper_mark_eV": -2.8}, "Ge 4p": {"electrons_per_atom": 3.4, "centre_eV": -3.77, "lower_mark_eV": -7.4, "upper_mark_eV": -0.8}}, "states_at_the_fermi_level_per_eV_per_atom": 0.18, "mean_states_per_eV_per_atom_in_ranges_from_the_fermi_level": {"−1.5 to 0 eV": 0.4, "−0.3 to 0 eV": 0.2, "0 to 0.3 eV": 0.21, "0 to 1.5 eV": 0.24}, "shares_at_the_fermi_level_percent": {"Ge 4p": 36, "Cu 3d": 22, "Ba 5d": 12, "Ge 4s": 5, "the rest": 26}, "states_at_the_fermi_level_per_eV_per_atom_of_its_element": {"Ba 5d": 0.32, "Cu 3d": 0.062, "Ge 4s": 0.031, "Ge 4p": 0.23}}, "ground_state": {"method": "r²SCAN", "program": "our DFT code", "energy_above_hull_meV_per_atom": 0, "magnetic_order": "none"}, "notes_on_the_results": {"notes": ["Within 1.5 eV of the Fermi level the density of states, per eV and atom and averaged over about 0.1 eV, is highest (0.67) at −1.20 eV. Within 1.5 eV of the Fermi level it is lowest (0.18) at −0.30 eV."]}, "run_times": {"this_property": ["Our DFT code, r²SCAN single point with density of states, 2 runs (28 atoms, 6×6×6 k-mesh, 11×11×11 k-mesh for the density of states): 2.0 to 2.2 min each on 16 vCPUs (AMD EPYC).", "Of these, the runs added for the analysis of the shells (methods run: r²SCAN) used 36 vCPU-minutes.", "Of these, the runs added for the analysis of the Fermi level (methods run: r²SCAN) used 33 vCPU-minutes.", "A calculation may also rest on runs that weren't added for it."]}}